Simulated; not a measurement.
{"formula": "CsRu(SO4)2", "space_group": "R-3", "property": "magnetic ordering temperature, exchange couplings and magnons", "method": {"name": "r²SCAN fit to collinear orders' energies, with a classical Monte Carlo", "program": "Our DFT code and UppASD 6.0.2", "known_error": "On insulators in our tests, it came within a quarter of the measured ordering temperature for 8 of 17, and was mostly too high."}, "notes": ["These values belong to the calculated collinear order, which may well not be the real one, and another order would have others.", "The couplings are from the energies of collinear orders, with the relaxed crystal held. 6 runs were made, in cells of up to 24 atoms. The k-meshes have 54 to 64 points.", "The model leaves out anisotropy, which can hold a collinear order against a small gain.", "The Curie–Weiss temperature is much rougher than an ordering temperature, and can have the wrong sign where couplings compete.", "A coupling's neighbours are the number of such pairs that an atom of its first site has, on average.", "With the same couplings, quantum spins S would have mean-field and Curie–Weiss temperatures (S + 1)/S times as large as these classical ones.", "The remaining notes are on the crystal's structure and ground state.", "r²SCAN can choose the wrong magnetic order, or give one to a crystal that really has none."], "caution": "Some of these results are doubtful; see the notes after them.", "values": {"neel_temperature_K": null, "mean_field_temperature_K": null, "curie_weiss_temperature_K": -4.8, "model_keeps_the_order": false, "magnon_bandwidth_meV": null, "mean_spins_with_what_they_induce_μB": {"Ru": 1.0}, "chief_couplings": [{"pair": "Ru–Ru", "distance_Å": 4.82, "neighbours": 6, "spins": "67% opposed", "J_meV": -0.21}]}, "structure": {"cell": {"a": 4.823, "c": 26.858}, "sites": [["Cs", "3a", 0, 0, 0], ["Ru", "3b", 0, 0, 0.5], ["S", "6c", 0, 0, 0.2298], ["O", "6c", 0, 0, 0.284], ["O", "18f", 0.0192, 0.3019, 0.2117]], "relaxed_in": "r²SCAN", "starting_structure": "a calculated one, made by putting other elements into a structure from the Materials Project or the Crystallography Open Database and relaxing it with the learned potential PET-OMat"}, "ground_state": {"method": "r²SCAN", "program": "our DFT code", "energy_above_hull_meV_per_atom": 0, "magnetic_order": "antiferromagnetic", "kind_of_order_is_decided_in_this_method": false}, "repeats": [{"of": "a fit to the energies of spin orders", "report": ["Where the record gives no value, any figure that this repeat has for it isn't a value either.", "Exchange couplings from the energies of collinear orders, by VASP with r²SCAN, with the relaxed crystal held. 6 runs were made, in cells of up to 24 atoms. The k-meshes have 25 to 36 points.", "They are fitted to E = −Σ J e·e over pairs of unit vectors, so a positive J favours parallel spins. There are 2 couplings, out to 9.4 Å, which take in those of longer bonds. Of those, 1 is too small to tell from none, and taken as none. The fit has no separate term for one bond within that reach, at 8.35 Å, so its coupling is either missing or taken in by others. The fit misses the energies by 0.00 meV per spin, over a range of 0.84. The spins are Ru 1.0 μB, by the orders' net moments.", "The chief couplings in meV, each with the first atom's number of such neighbours and how their spins lie: Ru–Ru −0.21 (6 at 4.82 Å, 67% opposed).", "All of one atom's couplings add up to: Ru +0.42 meV. In such a sum each counts as positive where it favours this order. In the model, parallel spins lie 0.84 meV per spin above this order, with the structure held. A ground state's lead needn't agree, since there parallel spins relax a structure of their own.", "Cooled in UppASD, the model ends in a spiral or canted state, 0.11 meV per spin below this order. That gain is 33.3% of the cooled state's energy. In that state the Ru–Ru pairs at 4.82 Å that are parallel in this order have a mean cosine of −0.50, and the Ru–Ru pairs at 4.82 Å that are opposed in this order have a mean cosine of −0.50.", "In a classical Monte Carlo (UppASD) the cooled state orders at 0.76 K, against 2.4 K in mean field. Since that state isn't the ground state's order, neither figure counts as a value. In one direction its order has next to no stiffness, since its layers are hardly coupled or since couplings cancel, and a lone layer of such spins never quite orders. So the Monte Carlo's figure is only an estimate: the temperature at which the order spreads across the finite sample that was simulated, or across one of its layers. The real temperature would depend on the anisotropy, which is left out. The Curie–Weiss temperature is −4.9 K for these classical spins, and would be (S + 1)/S times that for quantum spins S with the same magnons."], "run_times": {"this_calculation": ["UppASD, classical Heisenberg Monte Carlo temperature scan with the model's ground state (2 spins and 6 couplings per cell, supercells of some thousands of spins): 41 s on 16 vCPUs (Intel Xeon)."]}}], "notes_on_the_results": {"notes": ["They are fitted to E = −Σ J e·e over pairs of unit vectors, so a positive J favours parallel spins. There are 2 couplings, out to 9.4 Å, which take in those of longer bonds. Of the couplings, 1 is too small to tell from none, and taken as none. The fit has no separate term for one bond within that reach, at 8.35 Å, so its coupling is either missing or taken in by others. The fit misses the energies by 0.00 meV per spin, where those energies span 0.82 meV per spin.", "All of one atom's couplings add up to: Ru +0.41 meV. In such a sum each counts as positive where it favours this order. In the model, parallel spins lie 0.82 meV per spin above this order, with the structure held.", "Cooled in UppASD, the model ends in a spiral or canted state, 0.10 meV per spin below this order. That gain is 33.3% of the cooled state's energy. In that state the Ru–Ru pairs at 4.82 Å that are parallel in this order have a mean cosine of −0.50, and the Ru–Ru pairs at 4.82 Å that are opposed in this order have a mean cosine of −0.50.", "In a classical Monte Carlo (UppASD) the cooled state orders at 0.74 K, against 2.4 K in mean field. Since that state isn't the collinear order that was calculated, neither of its temperatures is given as a value. In one direction its order has next to no stiffness, since its layers or chains are hardly coupled or since couplings cancel, and a lone layer or chain of such spins never quite orders. So the Monte Carlo's figure is only an estimate: the temperature at which the order spreads across the finite sample that was simulated, or across one of its layers. Whether and where the real crystal orders would depend on its anisotropy and on quantum fluctuations, which are left out.", "The remaining notes are on the crystal's structure and ground state.", "The magnetic order is undecided, since the lowest states are too close to rank with confidence.", "The gap depends on the order: in r²SCAN and on the same k-points, another state, with a net moment of 1.0 μB per formula unit, has a gap that is 0.13 eV narrower.", "Without a U, the gap in r²SCAN of a compound with moments on an open d shell can be several times too narrow.", "The ground state leaves out spin–orbit coupling, which is strong on Ru, and can change or remove the moments, and with them the order and any gap."]}, "run_times": {"this_property": ["Our DFT code, r²SCAN single point, 6 runs (24 atoms, spin-polarised): from 9 s (64 k-points) to 40 s (54 k-points) on 16 vCPUs (Intel Xeon), summing to 1.7 min.", "UppASD, classical Heisenberg Monte Carlo temperature scan with the model's ground state (2 spins and 6 couplings per cell, supercells of some thousands of spins): 73 s on 16 vCPUs (AMD EPYC).", "Together these used 46 vCPU-minutes."]}}